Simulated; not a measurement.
{"formula": "C24H20BRb", "space_group": "I-42m", "property": "large polarons", "method": {"name": "r²SCAN+rVV10, by Fröhlich's model and Feynman's solution of it, from the band masses, the Born charges and the vibrations at Γ, with the response to a field in r²SCAN", "program": "dft", "known_error": "In our tests on six simple semiconductors and halides, the electrons' coupling lay within 20% of the value that follows from measurements in five (listed by Devreese, arXiv:cond-mat/0004497) and was half of it in CuCl (whose measured phonon we took from memory), and holes, edges of d or f bands and compounds of Pb, Bi or Po weren't tested."}, "notes": ["Masses are in electron masses, at the polar phonons' energy from each band edge, and α is the Fröhlich coupling. The model leaves out short-range forces, which can trap a carrier whatever its α.", "Here k is in the reciprocal vectors of the cell that is given.", "The remaining notes are on the crystal's structure and ground state.", "The gap in r²SCAN+rVV10 is typically 20 to 30% too narrow, by our tests."], "structure": {"cell": {"a": 11.008, "c": 7.984}, "sites": [["Rb", "2a", 0, 0, 0], ["B", "2b", 0, 0, 0.5], ["C", "8i", 0.0824, 0.0824, 0.3729], ["C", "8i", 0.2096, 0.2096, 0.1164], ["C", "16j", 0.0395, 0.1926, 0.3065], ["C", "16j", 0.1014, 0.2554, 0.1812], ["H", "8i", 0.2571, 0.2571, 0.0168], ["H", "16j", 0.0459, 0.2292, 0.6482], ["H", "16j", 0.0644, 0.3398, 0.1328]], "relaxed_in": "r²SCAN+rVV10", "starting_structure": "a measured one from the Crystallography Open Database"}, "values": {"electron_frohlich_coupling": 0.945, "electron_polaron_binding_meV": 28, "electron_polaron_mass_m_e": 2.6, "hole_frohlich_coupling": null, "hole_polaron_binding_meV": null, "hole_polaron_mass_m_e": null, "mean_longitudinal_polar_phonon_meV": 30}, "ground_state": {"method": "r²SCAN+rVV10", "program": "dft", "energy_above_hull_meV_per_atom": 133, "magnetic_order": "none"}, "notes_on_the_results": {"notes": ["ε∞ is 2.73 and ε₀ is 2.95, and 1/ε∞ − 1/ε₀, as a mean over directions, is 0.0279. The longitudinal polar modes that screen most lie between 11 and 94 meV. One mean stands for them only roughly.", "Electrons, at a point near k = (0, 0, 0.35): the conductivity mass is 2.2, and α uses ⟨√m⟩² = 2.0. Summed over the polar modes, α is 0.95, and with a mean phonon of 30 meV the length √(ħ/2mω) is 8.0 Å. The polaron is bound by 28.4 meV, and its mass is 2.6.", "Holes, at the zone-boundary point k = (0.5, 0, 0.5): the conductivity mass is 12, and α uses ⟨√m⟩² = 14. Summed over the polar modes, α is 2.51, and with a mean phonon of 30 meV the length √(ħ/2mω) is 3.0 Å. The polaron is bound by 77.7 meV, and its mass is 25. With the band's anisotropy, the coupling adds to the polaron's mass, to first order, as α = 3.62 would in a round band. By direction and band, the masses run from about 2.7 to 72 or more, so one mass stands for them only roughly. So heavy a carrier, with so short a length, may really be a small polaron, which this model doesn't describe. The conductivity mass and the polaron's mass are unsure, since they depend on how the band is interpolated and averaged between the calculated directions. The band is no ellipsoid, and by a rough estimate its warping could change the polaron's mass by over a fifth. None of these numbers for the holes counts as a value, since in some directions their band turns back short of the energy at which its mass is fitted, so that the fitted masses jump from one direction to the next, and since in r²SCAN+rVV10 another valley, or a flat stretch of the band, lies within 0.05 eV of their edge, and the model leaves that out.", "Each band within 0.12 eV of an edge is calculated out to 0.4 Å⁻¹ from it, and interpolated smoothly between the calculated directions. The conductivity mass is from the carriers' mean squared speed in those bands, by Boltzmann's weights. Their kT is set to two fifths of the phonons' energy, so that a parabolic band's current would be carried at that energy.", "For the coupling and the range of masses, a band is taken as a parabola in each direction, which understates α and the polaron's mass where it flattens further out. Where it doesn't reach the phonons' energy, the parabola is fitted where it comes nearest to that, and is rough. In the coupling, a split-off band counts by its Boltzmann factor at 300 K, or is left out if it's over 0.04 eV away and flat in some direction. A polaron's mass is the conductivity mass times the factor that Feynman's whole solution gives for the ellipsoid that best fits its band."]}, "run_times": {"this_property": ["r²SCAN+rVV10 finite-difference Γ-point phonons with their ground state (46 atoms, 3×3×3 k-mesh): 2.2 min on 16 vCPUs (AMD EPYC).", "r²SCAN DFPT permittivity and Born charges with their ground state (46 atoms, 3×3×3 k-mesh, further k-points of its own for the field's response): 17 s on 16 vCPUs (AMD EPYC).", "r²SCAN+rVV10 single point with band energies, 2 runs (46 atoms, 3×3×3 k-mesh): 25 s (bands at 105 k-points) and 30 s (bands at 50 k-points) on 16 vCPUs.", "r²SCAN+rVV10 single point with band energies (46 atoms, 3×3×3 k-mesh, bands at 1 k-point): 23 s on 4 vCPUs (Intel Xeon).", "Together these used 56 vCPU-minutes."]}}